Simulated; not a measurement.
{"formula": "Fr3GaF6", "space_group": "Fm-3m", "property": "refractive index and optical absorption", "method": {"name": "r²SCAN with spin–orbit coupling, by independent particles, with the shift that would give HSE06's gap without the coupling, and without excitons, local fields or phonons", "program": "dft", "known_error": "In our tests it missed 15 measured gaps of compounds of Tl, Pb or Bi by 0.4 eV on average, mostly too low, and eight refractive indices were 4% too high."}, "notes": ["Each transition is smeared by 0.1 eV, which limits how well an onset is placed.", "The onsets rest on HSE06's gap, which is too narrow in such halides, and leave out excitons, which lower a real edge and so take back part of that error. In our tests on five, that gap lay from 1.5 eV under the measured edge of absorption to 0.3 above it.", "The remaining notes are on the crystal's structure and ground state.", "Nearly all the compounds of Fr from which the hull is built are copies of like elements' compounds, so a missing competing phase is likelier than usual.", "The gap of a halide in r²SCAN is typically 25 to 35% too narrow, by our tests.", "With spin–orbit coupling a gap in r²SCAN is usually too narrow, so it needn't be nearer the real one than the gap without."], "values": {"refractive_index_at_long_wavelengths": 1.56, "electronic_permittivity": 2.42, "refractive_index_at_589_nm": 1.57, "abbe_number": 76, "onset_of_direct_absorption_at_1_per_μm_eV": 7.69, "onset_above_band_gap_eV": 0.65, "onset_of_direct_absorption_at_10_per_μm_eV": 8.46, "direct_absorption_at_589_nm_per_μm": 0, "efficiency_of_an_ideal_solar_cell_0.5_μm_thick_by_direct_absorption_percent": 0.0}, "structure": {"cell": {"a": 9.564}, "sites": [["Fr", "4a", 0, 0, 0], ["Fr", "8c", 0.25, 0.25, 0.25], ["Ga", "4b", 0.5, 0.5, 0.5], ["F", "24e", 0.301, 0, 0]], "relaxed_in": "r²SCAN", "starting_structure": "a guess, made by putting other elements into another crystal's structure, with its cell estimated from like compounds, by learned potentials and a fit to DFT's volumes"}, "ground_state": {"method": "r²SCAN", "program": "dft", "energy_above_hull_meV_per_atom": 0, "magnetic_order": "none"}, "notes_on_the_results": {"notes": ["Every transition is moved up by 1.21 eV, which without the coupling would make the least direct gap 7.64 eV, as in HSE06. The coupling leaves r²SCAN's least direct gap as it is. It narrows r²SCAN's band gap by 0.26 eV, and the same change turns the 7.30 eV in HSE06 into 7.04 eV.", "Up to 15 eV, the mean ε₂, smoothed by 0.1 eV, has peaks of 2.6 at 10.6 eV, 3.1 at 12.2 eV and 3.2 at 13.1 eV.", "Without the coupling, by the same functional and shift, absorption would reach 1 per μm at 7.90 eV, which is 0.60 eV above its band gap of 7.30 eV; the index at 589 nm would be 1.56; the Abbe number would be 81.4; a film's efficiency would be 0.0%.", "HSE06's own gap with the coupling is 6.91 eV, where this spectrum takes 7.04."]}, "run_times": {"this_property": ["r²SCAN single point (10 atoms, 4×4×4 k-mesh): 13 s on 4 vCPUs (Intel Xeon).", "HSE06 single point with band energies (10 atoms, 3×3×3 k-mesh, bands at 3 k-points): 8 s on 16 vCPUs (AMD EPYC).", "r²SCAN+SOC single point with band energies (10 atoms, 4×4×4 k-mesh, with a search for the band edges over many further k-points): 1.7 min on 16 vCPUs (Intel Xeon).", "r²SCAN+SOC single point with independent-particle optics (10 atoms, 4×4×4 k-mesh, 24×24×24 k-mesh for the optics, 90 empty bands): 56 min on 16 vCPUs (Intel Xeon).", "r²SCAN single point with independent-particle optics (10 atoms, 4×4×4 k-mesh, 24×24×24 k-mesh for the optics, 45 empty bands): 3.6 min on 16 vCPUs (Intel Xeon).", "r²SCAN single point with independent-particle optics (10 atoms, 4×4×4 k-mesh, 45 empty bands, k·p interpolation between the k-points): 94 s on 4 vCPUs (Intel Xeon).", "Together these used 16 vCPU-hours."]}}